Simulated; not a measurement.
{"formula": "NbN", "space_group": "Fm-3m", "property": "relaxed structure and ground state", "method": {"name": "RPBE", "program": "dft", "in_general": "The crystal is relaxed with density functional theory in a plane-wave PAW code, using RPBE, a GGA functional, with spin. DFT starts from a learned potential's guess (PET-MAD or PET-OMat) where that lies near the starting structure, and from the starting structure too where the guess goes far. A few collinear magnetic orders are tried wherever a moment survives, and the relaxation keeps the starting symmetry unless such an order lowers it. All this is at 0 K, for perfectly ordered crystals, without zero-point energy, spin–orbit coupling, a Hubbard U or long-range dispersion forces."}, "structure": {"cell": {"a": 4.442}, "sites": [["Nb", "4a", 0, 0, 0], ["N", "4b", 0.5, 0.5, 0.5]], "relaxed_in": "RPBE", "starting_structure": "a measured one from the Crystallography Open Database", "before_relaxation": {"space_group": "Fm-3m", "cell": {"a": 4.382}, "sites": [["Nb", "4a", 0, 0, 0], ["N", "4b", 0.5, 0.5, 0.5]]}}, "values": {"volume_Å3_per_atom": 10.95, "density_g_per_cm3": 8.1, "formation_energy_eV_per_atom": -0.779, "band_gap_eV": 0.0, "magnetic_order": "none"}, "measured": ["Measured at an unlisted temperature: a = 4.382 Å (Yen et al., Journal of Applied Physics 38, 2268, 1967; COD 1539407). The relaxed volume is 4.2% larger."], "notes_on_the_results": {"notes": ["Relaxed NbN: space group Fm-3m, 2 atoms in the primitive cell, 10.95 Å³ per atom, 8.10 g/cm³", "Neighbours: Nb has 6 N at 2.22 Å and 12 Nb at 3.14 Å [NbN₆ octahedron]. N has 6 Nb at 2.22 Å.", "Formation energy: −0.779 eV per atom, from bcc Nb (space group Im-3m) and N₂ molecules.", "Magnetism: no moments. No lower state came from starting with parallel spins.", "Band gap (RPBE): none, so it is a metal. The density of states at the Fermi level, averaged over about 0.1 eV, is 0.46 per eV per atom."]}, "run_times": {"this_calculation": ["RPBE single point, 4 runs (2 atoms): from 1 s (13×13×13 k-mesh, light settings) to 3 s (432 k-points, spin-polarised) on 4 vCPUs (AMD EPYC), summing to 7 s.", "RPBE relaxation, 2 runs (2 atoms): 5 s (21×21×21 k-mesh, 4 steps) and 8 s (16×16×16 k-mesh, 5 steps) on 4 vCPUs (AMD EPYC).", "RPBE single point with band energies (2 atoms, 2,000 k-points, bands at 298 k-points): 1 s on 4 vCPUs (AMD EPYC).", "Together these used 84 vCPU-seconds."]}}